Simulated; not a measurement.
{"formula": "Cd2GeO4", "space_group": "Pnma", "property": "relaxed structure and ground state", "method": {"name": "rev-vdW-DF2", "program": "VASP 6.6.1", "in_general": "The crystal is relaxed with density functional theory in VASP, a plane-wave PAW code, using rev-vdW-DF2, a nonlocal van der Waals functional, with spin. DFT starts from a learned potential's guess (PET-MAD or PET-OMat) where that lies near the starting structure, and from the starting structure too where the guess goes far. A few collinear magnetic orders are tried wherever a moment survives, and the relaxation keeps the starting symmetry unless such an order lowers it. All this is at 0 K, for perfectly ordered crystals, without zero-point energy, spin–orbit coupling or a Hubbard U. VASP gives the energies, forces and stresses, and our own optimiser moves the atoms and the cell, with the stress corrected for the finite cutoff."}, "structure": {"cell": {"a": 11.232, "b": 6.622, "c": 5.251}, "sites": [["Cd", "4a", 0, 0, 0], ["Cd", "4c", 0.2193, 0.25, 0.4879], ["Ge", "4c", 0.4014, 0.25, 0.9335], ["O", "4c", 0.0476, 0.25, 0.7113], ["O", "4c", 0.4032, 0.25, 0.2684], ["O", "8d", 0.1655, 0.5381, 0.2778]], "relaxed_in": "rev-vdW-DF2", "starting_structure": "a measured one from the Crystallography Open Database", "before_relaxation": {"space_group": "Pnma", "cell": {"a": 11.12, "b": 6.57, "c": 5.19}, "sites": [["Cd", "4a", 0, 0, 0], ["Cd", "4c", 0.221, 0.25, 0.478], ["Ge", "4c", 0.4, 0.25, 0.93], ["O", "4c", 0.041, 0.25, 0.706], ["O", "4c", 0.4, 0.25, 0.254], ["O", "8d", 0.164, 0.528, 0.276]]}}, "values": {"volume_Å3_per_atom": 13.95, "density_g_per_cm3": 6.15, "formation_energy_eV_per_atom": -1.474, "band_gap_eV": 1.09, "least_direct_gap_eV": 1.09, "magnetic_order": "none"}, "measured": ["Measured at an unlisted temperature: a = 11.120 Å, b = 6.570 Å and c = 5.190 Å (Kristallografiya 17, 217, 1972; COD 1525661). The relaxed volume is 3.0% larger. In the measured cell, the relaxed fractional coordinates put every atom within 0.09 Å of its measured place."], "notes_on_the_results": {"notes": ["Relaxed Cd₂GeO₄: space group Pnma, 28 atoms in the primitive cell, 13.95 Å³ per atom, 6.15 g/cm³", "Neighbours: Cd1 has 6 O (2 at 2.31, 2 at 2.32 and 2 at 2.38 Å) [CdO₆ octahedron, angles 73 to 107°]. Cd2 has 6 O at 2.26 to 2.44 Å [CdO₆ octahedron, angles 70 to 113°]. Ge has 4 O (1 at 1.76, 2 at 1.79 and 1 at 1.81 Å) [GeO₄ tetrahedron, angles 101 to 117°]. O1 has 1 Ge at 1.81 Å and 3 Cd (1 at 2.26 and 2 at 2.31 Å). O2 has 1 Ge at 1.76 Å and 3 Cd (2 at 2.32 and 1 at 2.37 Å). O3 has 1 Ge at 1.79 Å and 3 Cd (1 at 2.29, 1 at 2.38 and 1 at 2.44 Å). The shortest Cd–Ge distance is 3.02 Å and Cd–Cd 3.31 Å.", "Formation energy: −1.474 eV per atom, from hcp Cd (space group P6_3/mmc), Ge (space group Fd-3m) and O₂ molecules.", "Magnetism: no moments survive from a start with parallel spins.", "Band gap (rev-vdW-DF2): 1.09 eV, direct, at Γ."]}, "run_times": {"this_calculation": ["The learned potential PET-MAD, first guess at the structure, which DFT may not use (28 atoms): 11 s on 4 vCPUs (AMD EPYC).", "VASP, rev-vdW-DF2 single point, 2 runs (28 atoms): 3.7 min (48 k-points) and 5.4 min (18 k-points, spin-polarised, light settings) on 32 vCPUs (Intel Xeon).", "The learned potential PET-OMat, finite-difference Hessian to precondition DFT's relaxation (28 atoms): 15 s on 4 vCPUs (AMD EPYC).", "VASP, rev-vdW-DF2 relaxation (28 atoms, 18 k-points, 3 steps): 3.6 min on 32 vCPUs (Intel Xeon).", "VASP, rev-vdW-DF2 single point with band energies (28 atoms, 24 k-points, bands at 90 k-points): 8.4 min on 32 vCPUs (AMD EPYC).", "Together these used 11 vCPU-hours."]}}